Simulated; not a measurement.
{"formula": "C22H13F", "space_group": "P2_1", "property": "band gap", "method": {"name": "HSE06, without phonons or spin–orbit coupling, but for the values that name the coupling", "program": "dft", "known_error": ""}, "notes": ["HSE06's band edges were sought on its k-mesh, at points where the ground state's bands lie at or near their edges, and where its own levels pointed to a narrower gap. So a place that symmetry doesn't fix is usually taken from those bands, and is only rough.", "Coordinates of k are in the reciprocal axes of the conventional cell."], "structure": {"cell": {"a": 9.095, "b": 5.188, "c": 14.577, "beta": 104.55}, "sites": [["C", "2a", 0.0379, 0, 0.368], ["C", "2a", 0.0543, 0.6277, 0.2636], ["C", "2a", 0.065, 0.2617, 0.1575], ["C", "2a", 0.0831, 0.8145, 0.8975], ["C", "2a", 0.1006, 0.1594, 0.7836], ["C", "2a", 0.1091, 0.1779, 0.4379], ["C", "2a", 0.1261, 0.8009, 0.3407], ["C", "2a", 0.1248, 0.5101, 0.6726], ["C", "2a", 0.1307, 0.4226, 0.2296], ["C", "2a", 0.1463, 0.6738, 0.9809], ["C", "2a", 0.1636, 0.0263, 0.8716], ["C", "2a", 0.1939, 0.3275, 0.7423], ["C", "2a", 0.2179, 0.6887, 0.6413], ["C", "2a", 0.2621, 0.1647, 0.4812], ["C", "2a", 0.2799, 0.7509, 0.0422], ["C", "2a", 0.2824, 0.7917, 0.387], ["C", "2a", 0.2957, 0.1085, 0.9392], ["C", "2a", 0.349, 0.9699, 0.455], ["C", "2a", 0.3518, 0.9766, 0.0225], ["C", "2a", 0.3536, 0.305, 0.7653], ["C", "2a", 0.374, 0.6779, 0.672], ["C", "2a", 0.4426, 0.4774, 0.7315], ["H", "2a", 0.0434, 0.3304, 0.459], ["H", "2a", 0.0847, 0.5079, 0.9969], ["H", "2a", 0.1304, 0.104, 0.139], ["H", "2a", 0.1681, 0.8361, 0.5906], ["H", "2a", 0.3124, 0.3038, 0.5355], ["H", "2a", 0.3263, 0.642, 0.1065], ["H", "2a", 0.3534, 0.6448, 0.3687], ["H", "2a", 0.3501, 0.2864, 0.9279], ["H", "2a", 0.4068, 0.1446, 0.8083], ["H", "2a", 0.4505, 0.0516, 0.0736], ["H", "2a", 0.4428, 0.8183, 0.6469], ["H", "2a", 0.4698, 0.9575, 0.4878], ["H", "2a", 0.4349, 0.9564, 0.25], ["F", "2a", 0.2783, 0.3729, 0.2718]], "relaxed_in": "r²SCAN+rVV10", "starting_structure": "a measured one from the Crystallography Open Database"}, "values": {"band_gap_eV": 3.09, "gap_type": "indirect", "valence_top_at": "near k = (0.5, 0.44, −0.17)", "conduction_bottom_at": "zone-boundary point k = (0, 0, 0.5)", "least_direct_gap_eV": 3.33, "least_direct_gap_at": "zone-boundary point k = (0.5, 0, −0.5)", "band_gap_with_spin_orbit_eV": 3.09}, "ground_state": {"method": "r²SCAN+rVV10", "program": "dft", "energy_above_hull_meV_per_atom": 170, "band_gap_eV": 2.52, "magnetic_order": "none"}, "notes_on_the_results": {"notes": ["Spin–orbit coupling doesn't change the gap in r²SCAN on this structure, and so is taken not to change HSE06's.", "The remaining notes are on the crystal's structure and ground state.", "Its volume ends 6% smaller than in the measured structure from which it began. The calculation leaves out thermal and zero-point expansion."]}, "run_times": {"this_property": ["HSE06 single point with band energies (72 atoms, 18 k-points, bands at 7 k-points): 70 s on 32 vCPUs (Intel Xeon).", "r²SCAN single point, 2 runs (72 atoms): 10 s (18 k-points) and 22 s (60 k-points) on 16 vCPUs.", "r²SCAN single point with band energies, 3 runs (72 atoms, 18 k-points): from 15 s (bands at 23 k-points) to 43 s (bands at 37 k-points) on 16 vCPUs (AMD EPYC), summing to 79 s.", "r²SCAN+SOC single point with band energies (72 atoms, 18 k-points, with a search for the band edges over many further k-points): 1.9 min on 16 vCPUs (AMD EPYC).", "Together these used 97 vCPU-minutes.", "Of these, the runs added for a study of the band edges with spin–orbit coupling (methods run: r²SCAN, r²SCAN+SOC) used 60 vCPU-minutes.", "A calculation may also rest on runs that weren't added for it."]}}